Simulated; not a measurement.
{"formula": "Al5Si", "space_group": "Cmmm", "property": "relaxed structure and formation energy", "method": {"name": "r²SCAN", "program": "dft", "known_error": "On alloys and other crystals with few anions or none in our tests, it missed measured formation enthalpies by 0.05 eV per atom and volumes by 1.5% on average. Its competing phases and elements may have used one too. Put on one zero, their energies agreed within 0.13 meV per atom in nine of ten, but about one magnetic run in fifty ended in another state."}, "notes": ["A learned potential took the relaxation's first steps, and DFT finished it. No distortion of lower symmetry was looked for, except any that an order of spins or orbitals brings, so the crystal may be unstable against one.", "The hull is built from a list of measured and predicted phases of these elements, in the same method. Most of those were relaxed by a learned potential and then loosely by DFT, which in a few left the potential's cell as it was.", "The states at the Fermi level are averaged over about 0.1 eV.", "A label such as Al1 counts that element's sites, in the structure's order.", "The formation energy is relative to fcc Al and diamond Si.", "Our list of phases has no other structure of this formula, so none was compared."], "structure": {"cell": {"a": 3.966, "b": 11.783, "c": 3.981}, "sites": [["Al", "2a", 0, 0, 0], ["Al", "4i", 0, 0.3343, 0], ["Al", "4j", 0, 0.1661, 0.5], ["Si", "2c", 0.5, 0, 0.5]], "relaxed_in": "r²SCAN", "before_relaxation": {"source": "a calculated one from the Alexandria database", "space_group": "Cmmm", "cell": {"a": 3.981, "b": 12.129, "c": 3.985}, "sites": [["Al", "2a", 0, 0, 0], ["Al", "4i", 0, 0.3337, 0], ["Al", "4j", 0, 0.1666, 0.5], ["Si", "2c", 0.5, 0, 0.5]]}}, "values": {"formation_energy_eV_per_atom": 0.096, "energy_above_hull_meV_per_atom": 96, "cohesive_energy_eV_per_atom": 3.68, "band_gap_eV": 0.0, "states_at_fermi_level_per_eV_per_atom": 0.36, "unenhanced_sommerfeld_coefficient_mJ_per_K2_per_mol_of_atoms": 0.85, "density_g_per_cm3": 2.91, "volume_Å3_per_atom": 15.5, "magnetic_order": "none", "dimensions_of_bonding": 3, "is_polar": false, "nearest_neighbours_Å": {"Al–Al": 2.78, "Al–Si": 2.79}, "neighbours": {"Al1": "8 Al (4 at 2.78 and 4 at 2.79 Å) and 4 Si at 2.81 Å [cuboctahedron]", "Al2": "10 Al (2 at 2.78 and 8 at 2.81 Å) and 2 Si at 2.79 Å [cuboctahedron]", "Al3": "2 Si at 2.79 Å and 10 Al (2 at 2.79, 2 at 2.80 and 6 at 2.81 Å) [cuboctahedron]", "Si": "12 Al (8 at 2.79 and 4 at 2.81 Å) [cuboctahedron]"}, "shortest_distances_of_other_pairs_Å": {"Si–Si": 3.97}, "lowest_mixture_of_other_formulas": [{"formula": "Al", "share_of_atoms": 0.833}, {"formula": "Si", "share_of_atoms": 0.167}], "energy_above_that_mixture_meV_per_atom": 96}, "notes_on_the_results": {"notes": ["No moments survive from a start with parallel spins."]}, "run_times": {"relaxation_and_ground_state": ["The learned potential PET-MAD, first guess at the structure, which DFT may not use (6 atoms): 10 s on 4 vCPUs (Intel Xeon).", "r²SCAN single point, 3 runs (6 atoms): from 3 s (324 k-points, light settings) to 8 s (324 k-points, spin-polarised, light settings) on 4 vCPUs, summing to 15 s.", "r²SCAN relaxation, 2 runs (6 atoms): 7 s (400 k-points, 7 steps) and 13 s (972 k-points, 9 steps) on 4 vCPUs (AMD EPYC 9R45).", "r²SCAN single point with band energies (6 atoms, 480 k-points, bands at 358 k-points): 7 s on 4 vCPUs (Intel Xeon 6975P-C).", "Together these used 3.5 vCPU-minutes."]}}